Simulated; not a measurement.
{"formula": "PdSnS4", "space_group": "C2/m", "property": "band gap", "method": {"name": "HSE06, without phonons or spin–orbit coupling, but for the values that name the coupling", "program": "dft", "known_error": "In our tests on nine compounds of Pd, Pt or Ir without moments, none an oxide, fluoride or chloride, HSE06 missed the measured gap by 0.3 eV on average, either way."}, "notes": ["HSE06's band edges were sought on its k-mesh, at points where the ground state's bands lie at or near their edges, and where its own levels pointed to a narrower gap. So a place that symmetry doesn't fix is usually taken from those bands, and is only rough.", "The change that spin–orbit coupling makes to the gap is from HSE06 made self-consistent with it.", "Coordinates of k are in the reciprocal axes of the conventional cell."], "structure": {"cell": {"a": 11.286, "b": 3.605, "c": 6.189, "beta": 100.65}, "sites": [["Pd", "2a", 0, 0, 0], ["Sn", "2d", 0, 0.5, 0.5], ["S", "4i", 0.1268, 0, 0.3572], ["S", "4i", 0.3819, 0, 0.1071]], "relaxed_in": "r²SCAN+rVV10", "starting_structure": "a calculated one from the Alexandria database"}, "values": {"band_gap_eV": 1.13, "gap_type": "indirect", "valence_top_at": "Γ", "conduction_bottom_at": "near k = (0.76, 0.25, 0.22)", "least_direct_gap_eV": 1.68, "least_direct_gap_at": "near k = (0.06, 0.13, 0.11)", "band_gap_with_spin_orbit_eV": 1.13, "least_direct_gap_with_spin_orbit_eV": 1.68}, "ground_state": {"method": "r²SCAN+rVV10", "program": "dft", "energy_above_hull_meV_per_atom": 37, "band_gap_eV": 0.68, "band_gap_with_spin_orbit_eV": 0.68, "magnetic_order": "none"}, "run_times": {"this_property": ["HSE06 single point with band energies, 2 runs (6 atoms): 7 s (36 k-points, bands at 2 k-points) and 19 s (128 k-points, bands at 6 k-points) on 16 vCPUs (AMD EPYC).", "HSE06 single point (6 atoms, 128 k-points): 13 s on 16 vCPUs (AMD EPYC).", "HSE06+SOC single point with band energies (6 atoms, 36 k-points, bands at 2 k-points): 33 s on 16 vCPUs (AMD EPYC).", "Together these used 19 vCPU-minutes."]}}